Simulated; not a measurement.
{"material": "amorphous Al₇₅Ti₂₅ oxide", "nominal_atomic_percent": {"Al": 28.57, "O": 61.9, "Ti": 9.52}, "how_its_cells_were_made": "The learned potential PET-MAD-S 1.6 cooled 6 melts of about 98 atoms (starting temperature 3100 to 3800 K) at 69 to 84 K/ps, with its pressure corrected to DFT's, to 45% of their starting temperature, and then to 300 K in a few ps. VASP, in r²SCAN+rVV10 without spin, then relaxed each glass's atoms and volume at 0 K. Springs kept the hot anions from pairing. So fast a quench leaves more disorder than a real glass has, and the composition may really crystallise or unmix.", "cell": "Number 4 of 6. One cell's values scatter about the glass's.", "atoms_in_the_cell": {"Al": 28, "O": 60, "Ti": 9}, "structure": {"method": "A learned potential's quench, last relaxed in r²SCAN+rVV10 by our DFT code.", "cubic_cell_side_angstrom": 10.09, "positions_angstrom": {"Al": [[2.43, 5.43, 2.9], [9.73, 1.79, 0.93], [0.32, 7.7, 4.11], [2.4, 8.98, 3.72], [3.55, 6.59, 0.25], [4.51, 7.97, 6.79], [8.13, 9.85, 4.98], [6.19, 5.4, 6.14], [1.83, 4.15, 10.02], [5.93, 6.93, 1.51], [7.12, 7.58, 4.08], [5.48, 4.77, 3.61], [2.74, 1.03, 9.96], [9.03, 2.29, 5.24], [7.83, 0.98, 7.91], [0.38, 4.6, 5.21], [8.98, 6.35, 6.55], [4.39, 1.26, 7.03], [0.41, 9.28, 1.12], [4.99, 10.03, 4.67], [7.43, 3.19, 0.15], [9.3, 3.49, 8.16], [6.1, 2.29, 4.16], [6.47, 6.61, 8.84], [4.74, 4.19, 8.92], [4.93, 9.46, 1.98], [3.17, 6.16, 5.29], [5.41, 9.78, 8.91]], "O": [[1.06, 0.64, 0.34], [4.97, 1.61, 5.33], [9.97, 6.28, 5.0], [9.5, 4.69, 6.84], [1.14, 4.4, 3.47], [4.38, 7.78, 1.29], [3.06, 5.09, 8.83], [3.09, 2.78, 0.11], [3.15, 2.86, 2.72], [8.76, 8.39, 4.06], [8.24, 9.58, 6.79], [5.69, 3.11, 10.07], [0.26, 7.33, 7.36], [6.64, 8.48, 2.34], [8.98, 3.81, 4.28], [3.82, 5.13, 3.9], [6.07, 0.94, 7.84], [1.34, 8.74, 5.2], [2.58, 5.43, 1.19], [4.24, 9.57, 6.26], [4.13, 3.09, 7.58], [2.9, 7.24, 6.77], [8.24, 4.54, 9.38], [9.65, 8.12, 0.07], [5.71, 3.33, 2.68], [7.26, 7.14, 0.33], [0.47, 3.44, 0.86], [3.8, 0.39, 8.71], [0.56, 9.91, 7.71], [2.56, 1.48, 6.71], [5.45, 8.05, 8.3], [7.45, 6.5, 5.59], [1.05, 3.24, 8.4], [8.14, 6.91, 8.14], [8.56, 2.32, 6.97], [6.14, 4.04, 5.06], [0.26, 1.96, 2.75], [5.2, 5.8, 0.06], [5.93, 5.18, 7.86], [2.29, 0.66, 4.18], [8.97, 0.12, 1.47], [9.76, 0.64, 5.17], [0.64, 5.61, 9.41], [0.89, 2.81, 5.48], [8.6, 2.06, 9.39], [4.11, 8.94, 3.56], [5.99, 9.86, 0.47], [1.05, 8.64, 2.58], [6.35, 6.17, 3.06], [2.1, 4.91, 6.08], [8.23, 2.89, 1.68], [5.43, 0.94, 2.94], [4.91, 6.57, 5.71], [7.61, 1.46, 4.55], [7.93, 9.67, 9.12], [3.67, 0.53, 1.3], [9.21, 5.69, 1.74], [6.48, 9.07, 4.86], [2.18, 6.92, 3.89], [2.47, 7.64, 9.4]], "Ti": [[1.23, 0.28, 6.04], [4.45, 2.27, 1.66], [9.29, 8.74, 8.09], [7.69, 9.08, 0.8], [1.83, 6.62, 8.13], [9.14, 6.15, 10.06], [1.69, 2.3, 3.7], [2.32, 3.28, 7.08], [9.51, 3.99, 2.47]]}}, "density": {"method": "The volume that VASP's r²SCAN+rVV10 gave after the learned potential's quench.", "known_error": "It was 4% from the measured density (root mean square) in 45 oxide glasses and dense films.", "g_per_cm3": 3.47}, "thermal_conductivity": {"method": "Calculated by the harmonic theory of Allen and Feldman, in r²SCAN+rVV10 without spin, by our plane-wave PAW DFT code. That relaxed the cell's atoms again at its volume, to 0.003 eV/Å, and found its force constants by perturbation theory, at 500 eV and Γ. They were interpolated to 4×4×4 wavevectors, with the long-ranged forces of the Born charges. A mode's diffusivity sums its couplings to the others by the heat flux, and we gave that sum's delta function a Gaussian's standard deviation of 1.5 meV, which is four spacings of the lower half of the modes. The modes have Bose–Einstein statistics, and the structure is frozen at every temperature. Anharmonicity, the long free paths of sound waves, any electrons' heat and a film's interfaces are left out.", "known_error": "It usually reads low, and it failed its check on films. For about 55 bulk oxide glasses at room temperature, it gave a median 0.8 of the measured value, and 0.65 to 1.1 for eight in ten. About a quarter of those were measured as diffusivities, which we multiplied by our own heat capacities. For 19 oxide and nitride films the median was 0.8 too, but that range was 0.5 to 1.6, and it predicted the changes between one laboratory's films no better than assuming none. In–Zn and In–Ga–Zn oxides read 0.45 to 0.75, and no oxide of Hf or Zr could be checked. Other temperatures are nearly unchecked, and the cold values can be much lower still, as Si₃N₄'s was at 100 K.", "at_300_k_w_per_m_k": 1.43, "along_x_y_and_z_at_300_k_w_per_m_k": [1.4, 1.44, 1.44], "by_temperature_w_per_m_k": {"100 K": 0.533, "150 K": 0.854, "200 K": 1.1, "250 K": 1.29, "300 K": 1.43, "400 K": 1.6, "500 K": 1.7, "600 K": 1.77}}, "dielectric_response": {"method": "Perturbation theory in r²SCAN+rVV10 by our DFT code, on a shifted 2×2×2 mesh, with the ions' part from the harmonic modes at Γ. One soft mode can dominate that part in a cell.", "known_error": "These weren't themselves checked against measurements. In 356 oxide cells both constants were a median 2% above those of a method in VASP, whose static constant erred by about 25% against measured oxides. That one was 1.6 to 1.8 times too high for five of nine films with much La or Zr, and only 0.4 to 0.6 of the four highest measured constants, those of Nb₂O₅, SrTa₂O₆, LaLuO₃ and a bismuth borate.", "electronic_dielectric_constant": 3.52, "static_dielectric_constant": 13.1, "mean_born_charges_e": {"Al": 2.93, "O": -2.03, "Ti": 4.38}}, "run_times": ["r²SCAN+rVV10 relaxation, perturbation theory with a field and Allen–Feldman sums in our DFT code (97 atoms): 363 s on 16 vCPUs (AMD EPYC)."]}